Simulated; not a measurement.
{"material": "amorphous SiO₂/largely crystalline HfO₂ with an oxide layer of 75% P and 25% Y", "family": "dipole layers between amorphous silica and largely crystalline hafnia", "design": {"dopant": "P", "codopant": "Y", "share": 25}, "added_cations_1e14_per_cm2": {"P": 5.44, "Y": 1.81}, "method": "Learned potentials made this structure. NEP89 quenched the two films, and PET-MAD relaxed them, and then, with every mass set to 25 u, melted the middle of the stack at 5000 K, held it at 3200 K for 4.5 ps, cooled it to 1400 K in 9 ps and then to 100 K, and relaxed it. r²SCAN at 500 eV (PAW, Γ point, dipole correction) then relaxed it for up to 12 steps, towards 0.12 eV/Å. Atoms tagged 0 stayed where the potentials put them, and those tagged 2 moved as one body. The undoped stacks' and crystalline oxides' values were calculated beforehand in the DFT code, with the same PAW files. A threshold shift is the vacuum step of a blank, which is the same stack with a layer of HfO₂, less this stack's. Each film's order is measured by the strongest Bragg peak of its outermost 12 cations, which is 1 in a perfect crystal. With only that many atoms, even a glass has a sizeable peak by chance. They are mostly atoms that are held during the melt, so either film can be less ordered nearer the layer. A cell counts only if a chain of bonds to oxygen joins the silica to the hafnia. By our own rule, a bond is within 1.25 times the sum of two covalent radii, or 3.1 Å for Ag, Cd, Hg, Tl, Pb, Bi and Po. This test wasn't applied to the blank's cells, or to those of the check against measurements. In trials with P alone, no chain of bonds joined the silica to the hafnia in 3 of 16 cells. The shift of such a cell is that of two separate faces with the oxide between them, and not of a bonded gate stack.", "check_against_measurements": "This method missed its check: for six elements, differences between mean shifts were 0.32 V off, where 0.25 was allowed and predicting no change gives 0.44. That supports a large change's direction, and not its size. The other quantities are unchecked. No measured shift was compared for P. Measured with Y alone, in other stacks: −0.14 V for 0.1 nm of its oxide, and −0.22 V for 0.7 nm (Zheng et al., IEEE Transactions on Electron Devices, 2022).", "limits": "There is no silicon channel, gate metal or fixed charge, and the layer was put at the interface by hand. The potentials have no explicit long-range electrostatics. PET-MAD's energies favour large dipoles more than r²SCAN's do, so it probably exaggerates differences between layers. The slab's free faces can set its gap. The melt's height is fixed by an assumed volume for each oxide, which the added thickness mostly repeats.", "zero_of_the_shifts": "The blank only adds HfO₂ to HfO₂, which should shift nothing, yet its vacuum step lies 0.26 ± 0.05 V from that of the stack with no layer, for an unknown cause. So the zero of these shifts is unsure by about that much, and those from the blank were mostly more negative than the measured ones.", "threshold_shift_of_all_cells_V": {"mean": -0.42, "standard_error": 0.111, "cells": 114, "mean_from_the_stack_with_no_layer": -0.139}, "r2SCAN": {"vacuum_step_hafnia_less_silica_eV": -1.255, "slab_gap_eV": 3.993, "highest_filled_state_shares": {"O": 0.95, "Si": 0.0, "Hf": 0.05, "Y": 0.0, "P": 0.0}, "lowest_empty_state_shares": {"O": 0.4, "Si": 0.0, "Hf": 0.59, "Y": 0.0, "P": 0.0}, "threshold_shift_V": -0.371, "largest_force_left_eV_per_angstrom": 0.107, "dopants": {"P": {"effective_coordination_number": 3.93, "oxygen_bond_angstrom": 1.535, "share_of_its_oxygens_on_Si": 0.12, "share_of_its_oxygens_on_Hf": 0.75}, "Y": {"effective_coordination_number": 5.08, "oxygen_bond_angstrom": 2.264, "share_of_its_oxygens_on_Si": 0.45, "share_of_its_oxygens_on_Hf": 0.27}}, "strongest_Bragg_peak_of_the_outermost": {"Hf": 1.0, "Si": 0.49}, "fewest_bonds_to_cut_to_part_the_films": 7, "Si_O_Si_bridges": 44, "oxygens_on_one_Si": 8, "O_O_bonds": 0}, "structure_from_the_learned_potentials": {"cell_angstrom": [10.5, 10.5, 30.0], "elements": "O Si O O O O O O O O O O O Si Si Si O O Si Si O O O O Si Si O Si Si O Si O Si O O O O Si O Si Si O O O Si O O O O O Si O O O O O O O Si O Si O Si O O Si Si Si Si O O O O Hf O O O Hf O O O Hf O O Hf O O Hf Hf O O Hf O O O O Hf O O O O Hf Hf O Hf O Hf Hf O Hf O O O Hf O O Hf O O Hf O O O Hf Hf O Hf O O O O Hf Hf O O Hf O O O O O Hf O O Y O O O O O O O O P O O Y P O O O O O P O P P O P O", "tags": "10011000111011110011001000001110011011000111110101101001111000011100110012112122211122112221111112212122222121121222112122112111221221122111222111111111111111111111111111", "positions_angstrom": [[7.404, 9.824, 12.424], [8.002, 7.991, 6.054], [7.133, 3.147, 7.425], [8.006, 6.428, 9.338], [1.237, 6.987, 10.529], [8.863, 3.274, 5.517], [6.727, 7.056, 5.667], [1.797, 2.548, 8.504], [10.181, 6.852, 12.602], [5.952, 5.64, 15.454], [9.046, 5.638, 19.757], [3.029, 1.208, 6.59], [0.581, 9.346, 11.875], [5.934, 10.32, 12.066], [9.628, 3.009, 11.73], [5.055, 6.616, 14.583], [7.755, 9.486, 5.392], [6.931, 1.698, 5.168], [4.844, 5.345, 11.596], [5.268, 9.783, 14.807], [6.109, 5.636, 7.8], [7.339, 0.576, 7.528], [10.402, 4.182, 12.509], [2.779, 5.827, 8.406], [5.842, 5.8, 6.213], [6.678, 1.872, 8.295], [9.803, 2.257, 7.973], [6.895, 0.259, 5.97], [4.69, 8.935, 9.45], [2.86, 6.586, 18.841], [0.074, 5.482, 13.418], [10.271, 7.116, 8.185], [10.006, 3.238, 6.654], [1.965, 1.035, 12.649], [6.095, 1.468, 12.206], [5.298, 10.439, 5.972], [5.817, 6.018, 10.525], [6.582, 2.734, 11.354], [10.113, 4.796, 7.1], [2.876, 5.554, 6.806], [8.895, 7.682, 8.843], [6.91, 2.228, 9.842], [10.231, 3.188, 10.253], [4.826, 10.042, 13.236], [0.11, 7.882, 11.319], [9.898, 1.448, 12.234], [8.03, 8.326, 7.638], [3.342, 5.494, 10.982], [1.516, 6.285, 6.221], [1.352, 8.598, 15.641], [0.759, 0.486, 11.756], [4.183, 9.732, 8.137], [5.253, 9.9, 10.632], [0.881, 2.665, 6.005], [4.234, 6.1, 6.082], [9.43, 8.311, 10.251], [4.032, 10.433, 15.654], [3.501, 7.955, 9.937], [2.682, 6.552, 9.906], [3.01, 3.944, 6.612], [10.464, 6.344, 6.761], [6.355, 4.455, 5.398], [4.367, 0.51, 7.175], [1.644, 5.692, 13.868], [0.71, 0.811, 10.114], [6.418, 6.492, 9.131], [2.219, 2.569, 6.924], [7.271, 3.165, 5.812], [0.391, 2.141, 9.212], [5.887, 7.998, 8.931], [9.401, 7.14, 5.755], [5.075, 1.674, 8.078], [7.713, 10.047, 20.92], [9.175, 10.018, 24.404], [3.908, 4.932, 21.01], [1.772, 9.262, 18.635], [5.674, 8.555, 23.011], [10.102, 5.52, 18.017], [2.175, 0.778, 22.824], [2.175, 3.303, 23.012], [7.425, 0.812, 24.78], [6.537, 5.088, 17.26], [6.987, 4.22, 19.2], [0.284, 7.359, 17.933], [7.424, 7.436, 23.3], [3.923, 6.062, 24.772], [3.753, 2.13, 16.867], [3.274, 0.184, 17.742], [2.175, 10.02, 24.405], [3.926, 8.87, 24.832], [9.173, 0.772, 22.821], [4.552, 7.736, 19.257], [7.128, 1.927, 21.066], [8.385, 5.594, 17.132], [5.404, 3.817, 11.634], [6.092, 9.082, 19.604], [2.188, 7.53, 17.179], [3.925, 0.812, 24.776], [2.175, 8.553, 23.013], [8.488, 8.482, 19.106], [5.675, 6.029, 22.819], [5.454, 3.853, 20.761], [3.924, 2.187, 23.305], [9.174, 3.298, 23.016], [5.675, 4.772, 24.401], [7.422, 3.622, 24.831], [3.923, 7.439, 23.302], [2.014, 9.276, 20.927], [7.424, 8.87, 24.827], [2.214, 5.869, 20.639], [3.78, 10.03, 20.125], [0.426, 3.619, 24.831], [3.601, 7.61, 21.105], [5.676, 10.021, 24.404], [9.176, 8.549, 23.013], [0.422, 6.06, 24.781], [9.091, 1.175, 20.778], [7.411, 4.537, 21.459], [9.178, 6.022, 22.82], [5.534, 0.544, 20.677], [2.169, 6.027, 22.822], [3.925, 3.622, 24.83], [4.401, 2.132, 21.131], [10.239, 9.413, 18.731], [0.424, 7.433, 23.306], [5.695, 6.436, 18.431], [0.664, 2.575, 19.201], [9.76, 0.963, 18.872], [0.425, 8.869, 24.832], [7.424, 6.063, 24.772], [5.403, 8.144, 14.862], [2.174, 4.771, 24.404], [7.424, 2.185, 23.306], [1.053, 4.59, 19.415], [9.892, 4.938, 14.86], [0.425, 2.184, 23.305], [5.674, 3.304, 23.01], [0.983, 7.485, 21.031], [5.202, 1.141, 18.524], [0.886, 2.89, 14.932], [5.677, 0.778, 22.823], [9.175, 4.77, 24.404], [0.422, 0.81, 24.776], [0.425, 2.091, 21.134], [2.714, 1.708, 14.601], [3.492, 6.535, 15.273], [8.891, 2.587, 15.118], [9.946, 9.789, 16.777], [2.158, 1.465, 18.822], [7.344, 7.517, 21.133], [6.676, 10.459, 15.159], [4.598, 3.575, 18.808], [0.139, 9.959, 20.698], [8.192, 4.444, 20.165], [6.109, 3.048, 16.93], [4.93, 6.1, 13.042], [8.326, 0.568, 13.992], [2.499, 5.299, 15.114], [10.399, 10.329, 14.437], [3.908, 8.643, 17.578], [8.03, 3.249, 11.914], [1.683, 5.567, 16.409], [9.099, 3.211, 19.952], [7.478, 8.682, 20.219], [1.598, 0.474, 16.238], [4.942, 2.522, 17.756], [10.086, 3.428, 15.478], [10.281, 3.621, 17.048], [0.556, 9.918, 15.727], [3.253, 4.035, 14.892]]}, "structure_after_r2SCAN": {"cell_angstrom": [10.5, 10.5, 30.0], "elements": "O Si O O O O O O O O O O O Si Si Si O O Si Si O O O O Si Si O Si Si O Si O Si O O O O Si O Si Si O O O Si O O O O O Si O O O O O O O Si O Si O Si O O Si Si Si Si O O O O Hf O O O Hf O O O Hf O O Hf O O Hf Hf O O Hf O O O O Hf O O O O Hf Hf O Hf O Hf Hf O Hf O O O Hf O O Hf O O Hf O O O Hf Hf O Hf O O O O Hf Hf O O Hf O O O O O Hf O O Y O O O O O O O O P O O Y P O O O O O P O P P O P O", "tags": "10011000111011110011001000001110011011000111110101101001111000011100110012112122211122112221111112212122222121121222112122112111221221122111222111111111111111111111111111", "positions_angstrom": [[7.309, 9.653, 12.348], [8.002, 7.991, 6.054], [7.133, 3.147, 7.425], [8.015, 6.424, 9.347], [1.201, 6.964, 10.509], [8.863, 3.274, 5.517], [6.727, 7.056, 5.667], [1.797, 2.548, 8.504], [10.062, 6.865, 12.526], [5.8, 5.514, 15.208], [8.748, 5.365, 19.503], [3.029, 1.208, 6.59], [0.583, 9.323, 11.792], [5.885, 10.258, 11.993], [9.539, 2.989, 11.635], [4.923, 6.555, 14.412], [7.755, 9.486, 5.392], [6.931, 1.698, 5.168], [4.773, 5.238, 11.501], [5.126, 9.703, 14.67], [6.109, 5.636, 7.8], [7.339, 0.576, 7.528], [10.29, 4.178, 12.392], [2.779, 5.827, 8.406], [5.842, 5.8, 6.213], [6.678, 1.872, 8.295], [9.803, 2.257, 7.973], [6.895, 0.259, 5.97], [4.666, 8.914, 9.434], [2.586, 6.348, 18.484], [-0.052, 5.472, 13.285], [10.271, 7.116, 8.185], [10.006, 3.238, 6.654], [1.875, 1.049, 12.472], [6.201, 1.39, 12.232], [5.298, 10.439, 5.972], [5.812, 5.838, 10.455], [6.533, 2.692, 11.342], [10.113, 4.796, 7.1], [2.876, 5.554, 6.806], [8.895, 7.682, 8.843], [6.887, 2.169, 9.846], [10.224, 3.178, 10.2], [4.72, 9.998, 13.098], [0.073, 7.875, 11.271], [9.775, 1.414, 12.098], [8.03, 8.326, 7.638], [3.28, 5.415, 10.901], [1.516, 6.285, 6.221], [1.154, 8.433, 15.289], [0.65, 0.458, 11.648], [4.183, 9.732, 8.137], [5.21, 9.952, 10.549], [0.881, 2.665, 6.005], [4.234, 6.1, 6.082], [9.402, 8.349, 10.223], [3.853, 10.316, 15.471], [3.485, 7.932, 9.939], [2.648, 6.538, 9.891], [3.01, 3.944, 6.612], [10.464, 6.344, 6.761], [6.355, 4.455, 5.398], [4.367, 0.51, 7.175], [1.544, 5.623, 13.633], [0.625, 0.751, 10.012], [6.427, 6.46, 9.137], [2.219, 2.569, 6.924], [7.271, 3.165, 5.812], [0.386, 2.124, 9.18], [5.884, 7.966, 8.993], [9.401, 7.14, 5.755], [5.075, 1.674, 8.078], [7.43, 9.73, 20.533], [8.853, 9.673, 23.997], [3.581, 4.629, 20.662], [1.475, 9.004, 18.291], [5.353, 8.21, 22.603], [9.801, 5.317, 17.768], [1.853, 0.433, 22.417], [1.854, 2.958, 22.605], [7.104, 0.467, 24.372], [6.256, 4.832, 16.991], [6.704, 3.95, 18.892], [-0.002, 7.132, 17.531], [7.102, 7.091, 22.893], [3.602, 5.717, 24.364], [3.387, 1.992, 16.602], [2.991, -0.047, 17.466], [1.854, 9.675, 23.998], [3.604, 8.525, 24.424], [8.851, 0.427, 22.414], [4.268, 7.496, 18.931], [6.823, 1.621, 20.671], [8.1, 5.326, 16.881], [5.282, 3.692, 11.617], [5.826, 8.864, 19.125], [1.941, 7.315, 16.836], [3.604, 0.467, 24.368], [1.854, 8.208, 22.606], [8.203, 8.167, 18.706], [5.354, 5.684, 22.412], [5.156, 3.594, 20.437], [3.603, 1.842, 22.897], [8.853, 2.953, 22.608], [5.353, 4.426, 23.993], [7.1, 3.277, 24.423], [3.602, 7.094, 22.895], [1.69, 9.01, 20.566], [7.102, 8.525, 24.42], [1.919, 5.589, 20.251], [3.497, 9.732, 19.77], [0.105, 3.274, 24.423], [3.296, 7.329, 20.744], [5.354, 9.676, 23.997], [8.855, 8.204, 22.605], [0.101, 5.715, 24.373], [8.792, 0.876, 20.373], [7.128, 4.201, 21.155], [8.857, 5.677, 22.412], [5.252, 0.271, 20.274], [1.848, 5.682, 22.414], [3.604, 3.276, 24.423], [4.107, 1.842, 20.733], [9.94, 9.131, 18.326], [0.103, 7.088, 22.898], [5.411, 6.18, 18.142], [0.365, 2.314, 18.824], [9.485, 0.693, 18.48], [0.104, 8.524, 24.424], [7.103, 5.718, 24.364], [5.264, 8.07, 14.722], [1.853, 4.426, 23.996], [7.102, 1.84, 22.898], [0.747, 4.331, 19.096], [9.774, 4.906, 14.724], [0.104, 1.839, 22.897], [5.353, 2.959, 22.602], [0.672, 7.2, 20.63], [4.902, 0.935, 18.166], [0.719, 2.81, 14.695], [5.356, 0.433, 22.416], [8.853, 4.425, 23.997], [0.101, 0.465, 24.368], [0.108, 1.782, 20.756], [2.567, 1.635, 14.416], [3.353, 6.414, 15.07], [8.707, 2.568, 14.812], [9.699, 9.577, 16.375], [1.878, 1.215, 18.555], [6.943, 7.231, 20.694], [6.52, 10.382, 15.05], [4.342, 3.386, 18.466], [-0.184, 9.662, 20.297], [7.906, 4.15, 19.859], [5.782, 2.812, 16.553], [4.829, 6.097, 12.87], [8.156, 0.496, 13.865], [2.397, 5.158, 14.847], [10.255, 10.247, 14.109], [3.632, 8.421, 17.261], [7.957, 3.305, 11.828], [1.566, 5.315, 16.131], [8.803, 2.927, 19.585], [7.168, 8.397, 19.79], [1.373, 0.294, 15.965], [4.633, 2.322, 17.418], [9.92, 3.35, 15.229], [10.063, 3.44, 16.806], [0.362, 9.752, 15.39], [3.169, 3.92, 14.558]]}, "notes_on_the_results": {"note": "This is one small cell. Its step scatters from cell to cell by 0.6 to 1.2 V, depending on the layer, so only the mean of many is a prediction. A state's shares are as the DFT code divides it among the atoms, and another division would give other shares. In 26 of the 114 cells in the mean, cutting 3 bonds or fewer would part the two films. The other 88 have a mean shift of −0.44 ± 0.13 V."}, "run_times": ["melt and quench of 2 cells with the learned potential PET-MAD, 64 runs (170 atoms): 2,610 to 5,539 s each on 4 vCPUs (AMD EPYC, Intel Xeon).", "r²SCAN relaxation, 128 runs (170 atoms): 126 to 662 s each on 16 vCPUs (AMD EPYC, Intel Xeon).", "HSE06 single point, 3 runs (170 atoms): 481 to 887 s each on 16 vCPUs (AMD EPYC, Intel Xeon)."]}